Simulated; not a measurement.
{"formula": "V12IrGe3", "space_group": "Pmmm", "property": "Mössbauer parameters", "of": {"nucleus": "193Ir"}, "method": {"name": "r²SCAN", "program": "dft", "known_error": "These runs use's own PAW data, which differ from the ground state's."}, "notes": ["Spin–orbit coupling is left out, which can move the gradients at and beside Ir. In our tests it moved some heavy elements' by next to nothing, and Bi's in Bi₂Se₃ by over half.", "Where the asymmetry is near 1, the signs and Vzz's axis say little."], "values": {"sites": {"Ir": {"isomer_shift_mm_per_s": 2.56, "quadrupole_splitting_mm_per_s": 0.58, "Vzz_1e21_V_per_m2": 3.27, "asymmetry": 1.0}}}, "structure": {"cell": {"a": 4.739, "b": 4.736, "c": 9.486}, "sites": [["V", "2m", 0, 0.2517, 0], ["V", "2n", 0, 0.2474, 0.5], ["V", "2s", 0.5, 0, 0.1193], ["V", "2s", 0.5, 0, 0.37], ["V", "4x", 0.2517, 0.5, 0.2498], ["Ir", "1f", 0.5, 0.5, 0], ["Ge", "1h", 0.5, 0.5, 0.5], ["Ge", "2q", 0, 0, 0.2516]], "relaxed_in": "r²SCAN", "starting_structure": "a calculated one from the Alexandria database"}, "ground_state": {"method": "r²SCAN", "program": "dft", "energy_above_hull_meV_per_atom": 4, "magnetic_order": "none"}, "notes_on_the_results": {"notes": ["The parameters are for atoms at rest. Velocities are for the γ ray of 73 keV. The splitting has the sign of eQVzz, for the ground level's tabulated quadrupole moment Q of +751 mb (Stone, IAEA, INDC(NDS)-0833, 2021).", "At Ir the asymmetry is so near 1 that the quadrupole splitting and Vzz have no sign.", "By Löwdin's projections in the DFT code, Ir's d orbitals hold 7.85 electrons, and dxy + dx²−y² − (dxz + dyz)/2 − dz² is −0.01, with z along the axis of Vzz. These counts move charge from anions to cations, so they compare only between sites with like neighbours, and to about 0.03 electron. A positive imbalance makes Vzz more positive, but uneven p orbitals, which aren't counted, often outweigh it.", "The isomer shift is against Ir metal, from the density at the nucleus by a straight line that is fitted to the measured shifts of 7 sites. So few sites make the known error itself unsure, and five of them are complex ions, which we calculated in salts of our own choice."]}, "run_times": {"this_property": ["r²SCAN single point with electric field gradients (16 atoms, 900 k-points): 2.5 min on 4 vCPUs (Intel Xeon).", "r²SCAN single point with electric field gradients on a coarser k-mesh as a check (16 atoms, 448 k-points): 2.0 min on 4 vCPUs (Intel Xeon).", "r²SCAN single point (16 atoms, 448 k-points): 21 s on 16 vCPUs (AMD EPYC).", "Together these used 24 vCPU-minutes."]}}